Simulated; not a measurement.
{"formula": "CuMoO4", "space_group": "P-1", "property": "infrared spectrum", "method": {"name": "r²SCAN, from the harmonic vibrations at Γ and the Born charges, with those charges from Berry phases, and with the electronic permittivity in HSE06", "program": "dft", "known_error": "In our tests of r²SCAN on 200 measured infrared and Raman lines of 41 crystals, half of the frequencies were within 1.6% and nine in ten within 7%, soft ones worst, but no intensity was compared with a measurement; none of those tests was on a magnet."}, "notes": ["In our tests HSE06's electronic permittivity was 5% below the measured one in MnO, and 7 to 25% below PBEsol+U's in four oxides.", "By symmetry, the optical modes are 54Ag, seen in Raman spectra alone; and 51Au, seen in infrared spectra alone.", "Only a few kinds of bond are examined in naming a mode's motion, so it may also stretch others.", "The lines are at their harmonic, transverse frequencies. Stability away from Γ wasn't calculated. Intensities are areas, averaged over directions and for a mole of the formula as it's written. A relative one has the largest as 100, and is null where symmetry forbids the line. Only the main shares of the kinetic energy are given.", "The remaining notes are on the crystal's structure and ground state.", "A real form can lie above another if it is made at high pressure or temperature. DFT can also misrank two forms, as r²SCAN puts rutile above anatase, and hcp Co above bcc.", "r²SCAN can choose the wrong magnetic order, or give one to a crystal that really has none."], "caution": "The crystal's structure or ground state is in some doubt; see the notes after the results.", "values": {"infrared_active_lines": 51, "strongest_line_cm-1": 565, "its_intensity_km_per_mol": 1921, "total_intensity_km_per_mol": 5660, "highest_polar_longitudinal_frequency_cm-1": 1009, "lines": [{"frequency_cm-1": 63, "symmetry": "Ag", "relative_intensity": null, "raman_active": true, "kinetic_energy": "Mo 42%, O 37%, Cu 21%"}, {"frequency_cm-1": 79, "symmetry": "Au", "relative_intensity": 0, "raman_active": false, "kinetic_energy": "Cu 41%, O 39%, Mo 20%"}, {"frequency_cm-1": 84, "symmetry": "Ag", "relative_intensity": null, "raman_active": true, "kinetic_energy": "Cu 58%, Mo 23%, O 19%"}, {"frequency_cm-1": 88, "symmetry": "Au", "relative_intensity": 0, "raman_active": false, "kinetic_energy": "Mo 45%, O 42%"}, {"frequency_cm-1": 91, "symmetry": "Ag", "relative_intensity": null, "raman_active": true, "kinetic_energy": "Mo 40%, O 31%, Cu 29%"}, {"frequency_cm-1": 92, "symmetry": "Ag", "relative_intensity": null, "raman_active": true, "kinetic_energy": "Cu 43%, Mo 33%, O 24%"}, {"frequency_cm-1": 102, "symmetry": "Ag", "relative_intensity": null, "raman_active": true, "kinetic_energy": "Mo 34%, Cu 34%, O 32%"}, {"frequency_cm-1": 104, "symmetry": "Ag", "relative_intensity": null, "raman_active": true, "kinetic_energy": "O 41%, Cu 30%, Mo 29%"}, {"frequency_cm-1": 108, "symmetry": "Au", "relative_intensity": 0, "raman_active": false, "kinetic_energy": "Cu 60%, O 22%, Mo 17%"}, {"frequency_cm-1": 109, "symmetry": "Au", "relative_intensity": 0, "raman_active": false, "kinetic_energy": "Cu 52%, Mo 25%, O 22%"}, {"frequency_cm-1": 112, "symmetry": "Au", "relative_intensity": 0, "raman_active": false, "kinetic_energy": "O 48%, Mo 38%"}, {"frequency_cm-1": 115, "symmetry": "Au", "relative_intensity": 0, "raman_active": false, "kinetic_energy": "Cu 47%, Mo 26%, O 26%"}, {"frequency_cm-1": 115, "symmetry": "Ag", "relative_intensity": null, "raman_active": true, "kinetic_energy": "O 45%, Mo 34%, Cu 20%"}, {"frequency_cm-1": 116, "symmetry": "Ag", "relative_intensity": null, "raman_active": true, "kinetic_energy": "Cu 75%, O 19%"}, {"frequency_cm-1": 122, "symmetry": "Ag", "relative_intensity": null, "raman_active": true, "kinetic_energy": "Mo 54%, O 32%"}, {"frequency_cm-1": 125, "symmetry": "Au", "relative_intensity": 2, "raman_active": false, "kinetic_energy": "Cu 44%, O 36%, Mo 20%"}, {"frequency_cm-1": 126, "symmetry": "Ag", "relative_intensity": null, "raman_active": true, "kinetic_energy": "O 46%, Mo 36%, Cu 18%"}, {"frequency_cm-1": 130, "symmetry": "Au", "relative_intensity": 2, "raman_active": false, "kinetic_energy": "O 59%, Cu 31%"}, {"frequency_cm-1": 133, "symmetry": "Ag", "relative_intensity": null, "raman_active": true, "kinetic_energy": "O 54%, Mo 32%"}, {"frequency_cm-1": 142, "symmetry": "Au", "relative_intensity": 0, "raman_active": false, "kinetic_energy": "O 70%, Mo 23%"}, {"frequency_cm-1": 145, "symmetry": "Ag", "relative_intensity": null, "raman_active": true, "kinetic_energy": "O 46%, Cu 27%, Mo 27%"}, {"frequency_cm-1": 149, "symmetry": "Au", "relative_intensity": 1, "raman_active": false, "kinetic_energy": "O 81%"}, {"frequency_cm-1": 151, "symmetry": "Ag", "relative_intensity": null, "raman_active": true, "kinetic_energy": "O 63%, Cu 21%, Mo 16%"}, {"frequency_cm-1": 161, "symmetry": "Ag", "relative_intensity": null, "raman_active": true, "kinetic_energy": "O 67%, Cu 26%"}, {"frequency_cm-1": 167, "symmetry": "Au", "relative_intensity": 1, "raman_active": false, "kinetic_energy": "O 50%, Mo 38%"}, {"frequency_cm-1": 169, "symmetry": "Ag", "relative_intensity": null, "raman_active": true, "kinetic_energy": "O 68%, Cu 20%"}, {"frequency_cm-1": 170, "symmetry": "Au", "relative_intensity": 0, "raman_active": false, "kinetic_energy": "O 58%, Cu 27%, Mo 16%"}, {"frequency_cm-1": 173, "symmetry": "Au", "relative_intensity": 0, "raman_active": false, "kinetic_energy": "O 52%, Cu 42%"}, {"frequency_cm-1": 178, "symmetry": "Ag", "relative_intensity": null, "raman_active": true, "kinetic_energy": "O 49%, Cu 38%"}, {"frequency_cm-1": 187, "symmetry": "Au", "relative_intensity": 3, "raman_active": false, "kinetic_energy": "O 56%, Cu 26%, Mo 18%"}, {"frequency_cm-1": 197, "symmetry": "Ag", "relative_intensity": null, "raman_active": true, "kinetic_energy": "O 50%, Cu 35%"}, {"frequency_cm-1": 208, "symmetry": "Au", "relative_intensity": 0, "raman_active": false, "kinetic_energy": "O 60%, Cu 25%"}, {"frequency_cm-1": 209, "symmetry": "Ag", "relative_intensity": null, "raman_active": true, "kinetic_energy": "O 59%, Cu 29%"}, {"frequency_cm-1": 218, "symmetry": "Au", "relative_intensity": 2, "raman_active": false, "kinetic_energy": "O 63%, Cu 20%, Mo 17%"}, {"frequency_cm-1": 225, "symmetry": "Au", "relative_intensity": 0, "raman_active": false, "kinetic_energy": "O 71%, Cu 16%"}, {"frequency_cm-1": 230, "symmetry": "Ag", "relative_intensity": null, "raman_active": true, "kinetic_energy": "O 74%, Cu 21%"}, {"frequency_cm-1": 233, "symmetry": "Ag", "relative_intensity": null, "raman_active": true, "kinetic_energy": "O 59%, Cu 30%"}, {"frequency_cm-1": 237, "symmetry": "Au", "relative_intensity": 0, "raman_active": false, "kinetic_energy": "O 81%"}, {"frequency_cm-1": 247, "symmetry": "Ag", "relative_intensity": null, "raman_active": true, "kinetic_energy": "O 67%, Mo 19%"}, {"frequency_cm-1": 249, "symmetry": "Au", "relative_intensity": 4, "raman_active": false, "kinetic_energy": "O 49%, Cu 34%, Mo 17%"}, {"frequency_cm-1": 256, "symmetry": "Ag", "relative_intensity": null, "raman_active": true, "kinetic_energy": "O 87%"}, {"frequency_cm-1": 262, "symmetry": "Ag", "relative_intensity": null, "raman_active": true, "kinetic_energy": "O 54%, Cu 30%, Mo 16%"}, {"frequency_cm-1": 270, "symmetry": "Au", "relative_intensity": 4, "raman_active": false, "kinetic_energy": "O 74%, Cu 18%"}, {"frequency_cm-1": 278, "symmetry": "Ag", "relative_intensity": null, "raman_active": true, "kinetic_energy": "O 61%, Mo 25%"}, {"frequency_cm-1": 286, "symmetry": "Au", "relative_intensity": 5, "raman_active": false, "kinetic_energy": "Cu 39%, O 31%, Mo 29%"}, {"frequency_cm-1": 293, "symmetry": "Ag", "relative_intensity": null, "raman_active": true, "kinetic_energy": "Cu 44%, O 40%, Mo 16%"}, {"frequency_cm-1": 293, "symmetry": "Au", "relative_intensity": 2, "raman_active": false, "kinetic_energy": "O 71%, Cu 22%"}, {"frequency_cm-1": 301, "symmetry": "Au", "relative_intensity": 2, "raman_active": false, "kinetic_energy": "O 52%, Mo 29%, Cu 19%"}, {"frequency_cm-1": 306, "symmetry": "Ag", "relative_intensity": null, "raman_active": true, "kinetic_energy": "O 40%, Cu 31%, Mo 28%"}, {"frequency_cm-1": 307, "symmetry": "Au", "relative_intensity": 2, "raman_active": false, "kinetic_energy": "O 41%, Cu 36%, Mo 22%"}, {"frequency_cm-1": 311, "symmetry": "Ag", "relative_intensity": null, "raman_active": true, "kinetic_energy": "O 52%, Mo 33%"}, {"frequency_cm-1": 313, "symmetry": "Au", "relative_intensity": 3, "raman_active": false, "kinetic_energy": "O 74%"}, {"frequency_cm-1": 318, "symmetry": "Ag", "relative_intensity": null, "raman_active": true, "kinetic_energy": "O 80%"}, {"frequency_cm-1": 322, "symmetry": "Ag", "relative_intensity": null, "raman_active": true, "kinetic_energy": "O 43%, Mo 32%, Cu 25%"}, {"frequency_cm-1": 323, "symmetry": "Au", "relative_intensity": 1, "raman_active": false, "kinetic_energy": "O 48%, Mo 27%, Cu 24%"}, {"frequency_cm-1": 329, "symmetry": "Ag", "relative_intensity": null, "raman_active": true, "kinetic_energy": "O 59%, Mo 22%, Cu 20%"}, {"frequency_cm-1": 330, "symmetry": "Au", "relative_intensity": 0, "raman_active": false, "kinetic_energy": "O 67%, Cu 19%"}, {"frequency_cm-1": 334, "symmetry": "Ag", "relative_intensity": null, "raman_active": true, "kinetic_energy": "O 76%"}, {"frequency_cm-1": 338, "symmetry": "Au", "relative_intensity": 0, "raman_active": false, "kinetic_energy": "O 69%, Mo 22%"}, {"frequency_cm-1": 341, "symmetry": "Au", "relative_intensity": 5, "raman_active": false, "kinetic_energy": "O 80%"}, {"frequency_cm-1": 342, "symmetry": "Ag", "relative_intensity": null, "raman_active": true, "kinetic_energy": "O 74%, Mo 21%"}, {"frequency_cm-1": 348, "symmetry": "Au", "relative_intensity": 0, "raman_active": false, "kinetic_energy": "O 82%"}, {"frequency_cm-1": 352, "symmetry": "Ag", "relative_intensity": null, "raman_active": true, "kinetic_energy": "O 88%"}, {"frequency_cm-1": 353, "symmetry": "Au", "relative_intensity": 3, "raman_active": false, "kinetic_energy": "O 62%, Mo 25%"}, {"frequency_cm-1": 358, "symmetry": "Ag", "relative_intensity": null, "raman_active": true, "kinetic_energy": "O 82%"}, {"frequency_cm-1": 366, "symmetry": "Au", "relative_intensity": 1, "raman_active": false, "kinetic_energy": "O 85%"}, {"frequency_cm-1": 389, "symmetry": "Ag", "relative_intensity": null, "raman_active": true, "kinetic_energy": "O 86%"}, {"frequency_cm-1": 395, "symmetry": "Au", "relative_intensity": 2, "raman_active": false, "kinetic_energy": "O 89%"}, {"frequency_cm-1": 397, "symmetry": "Ag", "relative_intensity": null, "raman_active": true, "kinetic_energy": "O 89%"}, {"frequency_cm-1": 399, "symmetry": "Au", "relative_intensity": 5, "raman_active": false, "kinetic_energy": "O 84%"}, {"frequency_cm-1": 410, "symmetry": "Ag", "relative_intensity": null, "raman_active": true, "kinetic_energy": "O 88%"}, {"frequency_cm-1": 427, "symmetry": "Au", "relative_intensity": 3, "raman_active": false, "kinetic_energy": "O 82%"}, {"frequency_cm-1": 429, "symmetry": "Ag", "relative_intensity": null, "raman_active": true, "kinetic_energy": "O 81%"}, {"frequency_cm-1": 434, "symmetry": "Au", "relative_intensity": 0, "raman_active": false, "kinetic_energy": "O 83%"}, {"frequency_cm-1": 441, "symmetry": "Ag", "relative_intensity": null, "raman_active": true, "kinetic_energy": "O 83%"}, {"frequency_cm-1": 459, "symmetry": "Au", "relative_intensity": 16, "raman_active": false, "kinetic_energy": "O 87%"}, {"frequency_cm-1": 465, "symmetry": "Ag", "relative_intensity": null, "raman_active": true, "kinetic_energy": "O 89%"}, {"frequency_cm-1": 467, "symmetry": "Au", "relative_intensity": 1, "raman_active": false, "kinetic_energy": "O 93%"}, {"frequency_cm-1": 472, "symmetry": "Ag", "relative_intensity": null, "raman_active": true, "kinetic_energy": "O 92%"}, {"frequency_cm-1": 483, "symmetry": "Ag", "relative_intensity": null, "raman_active": true, "kinetic_energy": "O 95%"}, {"frequency_cm-1": 484, "symmetry": "Au", "relative_intensity": 9, "raman_active": false, "kinetic_energy": "O 96%"}, {"frequency_cm-1": 565, "symmetry": "Au", "relative_intensity": 100, "raman_active": false, "kinetic_energy": "O 85%", "motion": "stretches Mo–O"}, {"frequency_cm-1": 569, "symmetry": "Ag", "relative_intensity": null, "raman_active": true, "kinetic_energy": "O 86%", "motion": "stretches Mo–O"}, {"frequency_cm-1": 640, "symmetry": "Au", "relative_intensity": 13, "raman_active": false, "kinetic_energy": "O 94%"}, {"frequency_cm-1": 644, "symmetry": "Ag", "relative_intensity": null, "raman_active": true, "kinetic_energy": "O 91%"}, {"frequency_cm-1": 681, "symmetry": "Au", "relative_intensity": 0, "raman_active": false, "kinetic_energy": "O 92%", "motion": "stretches Mo–O"}, {"frequency_cm-1": 686, "symmetry": "Ag", "relative_intensity": null, "raman_active": true, "kinetic_energy": "O 92%", "motion": "stretches Mo–O"}, {"frequency_cm-1": 703, "symmetry": "Au", "relative_intensity": 13, "raman_active": false, "kinetic_energy": "O 93%", "motion": "stretches Mo–O"}, {"frequency_cm-1": 716, "symmetry": "Ag", "relative_intensity": null, "raman_active": true, "kinetic_energy": "O 94%", "motion": "stretches Mo–O"}, {"frequency_cm-1": 740, "symmetry": "Au", "relative_intensity": 8, "raman_active": false, "kinetic_energy": "O 91%", "motion": "stretches Mo–O"}, {"frequency_cm-1": 750, "symmetry": "Ag", "relative_intensity": null, "raman_active": true, "kinetic_energy": "O 89%", "motion": "stretches Mo–O"}, {"frequency_cm-1": 757, "symmetry": "Au", "relative_intensity": 3, "raman_active": false, "kinetic_energy": "O 90%", "motion": "stretches Mo–O"}, {"frequency_cm-1": 759, "symmetry": "Ag", "relative_intensity": null, "raman_active": true, "kinetic_energy": "O 92%", "motion": "stretches Mo–O"}, {"frequency_cm-1": 826, "symmetry": "Ag", "relative_intensity": null, "raman_active": true, "kinetic_energy": "O 91%", "motion": "stretches Mo–O"}, {"frequency_cm-1": 837, "symmetry": "Au", "relative_intensity": 9, "raman_active": false, "kinetic_energy": "O 91%", "motion": "stretches Mo–O"}, {"frequency_cm-1": 838, "symmetry": "Ag", "relative_intensity": null, "raman_active": true, "kinetic_energy": "O 89%", "motion": "stretches Mo–O"}, {"frequency_cm-1": 846, "symmetry": "Au", "relative_intensity": 31, "raman_active": false, "kinetic_energy": "O 88%", "motion": "stretches Mo–O"}, {"frequency_cm-1": 850, "symmetry": "Au", "relative_intensity": 11, "raman_active": false, "kinetic_energy": "O 91%", "motion": "stretches Mo–O"}, {"frequency_cm-1": 861, "symmetry": "Ag", "relative_intensity": null, "raman_active": true, "kinetic_energy": "O 89%", "motion": "stretches Mo–O"}, {"frequency_cm-1": 951, "symmetry": "Au", "relative_intensity": 13, "raman_active": false, "kinetic_energy": "O 90%", "motion": "stretches Mo–O"}, {"frequency_cm-1": 953, "symmetry": "Ag", "relative_intensity": null, "raman_active": true, "kinetic_energy": "O 88%", "motion": "stretches Mo–O"}, {"frequency_cm-1": 956, "symmetry": "Au", "relative_intensity": 0, "raman_active": false, "kinetic_energy": "O 88%", "motion": "stretches Mo–O"}, {"frequency_cm-1": 960, "symmetry": "Ag", "relative_intensity": null, "raman_active": true, "kinetic_energy": "O 88%", "motion": "stretches Mo–O"}, {"frequency_cm-1": 967, "symmetry": "Au", "relative_intensity": 10, "raman_active": false, "kinetic_energy": "O 88%", "motion": "stretches Mo–O"}, {"frequency_cm-1": 972, "symmetry": "Ag", "relative_intensity": null, "raman_active": true, "kinetic_energy": "O 87%", "motion": "stretches Mo–O"}]}, "structure": {"cell": {"a": 6.279, "b": 8.024, "c": 9.734, "alpha": 103.87, "beta": 103.17, "gamma": 94.8}, "sites": [["Cu", "2i", 0.0722, 0.4723, 0.1669], ["Cu", "2i", 0.2171, 0.2353, 0.9349], ["Cu", "2i", 0.4049, 0.8044, 0.4949], ["Mo", "2i", 0.0833, 0.1211, 0.3893], ["Mo", "2i", 0.2859, 0.8773, 0.1493], ["Mo", "2i", 0.4334, 0.4603, 0.7249], ["O", "2i", 0.0044, 0.074, 0.7727], ["O", "2i", 0.0436, 0.2835, 0.3065], ["O", "2i", 0.0611, 0.7042, 0.0219], ["O", "2i", 0.1386, 0.8917, 0.5251], ["O", "2i", 0.1979, 0.4545, 0.7957], ["O", "2i", 0.2933, 0.024, 0.0496], ["O", "2i", 0.2912, 0.657, 0.3018], ["O", "2i", 0.3191, 0.2438, 0.5582], ["O", "2i", 0.3459, 0.412, 0.1147], ["O", "2i", 0.3748, 0.0314, 0.344], ["O", "2i", 0.3955, 0.6025, 0.6195], ["O", "2i", 0.4731, 0.2225, 0.8601]], "relaxed_in": "r²SCAN", "starting_structure": "a measured one from the Crystallography Open Database"}, "ground_state": {"method": "r²SCAN", "program": "dft", "energy_above_hull_meV_per_atom": 16, "magnetic_order": "antiferromagnetic", "kind_of_order_is_decided_in_this_method": false}, "notes_on_the_results": {"notes": ["The Born charges, as means over directions and each element's atoms, are 2.28 for Cu, 5.57 for Mo and −1.96 for O. A line's dipole needn't follow from the mean Born charges, since their principal values run from 1.79 to 2.99 for Cu, from 3.82 to 7.26 for Mo and from −5.71 to −0.50 for O.", "The remaining notes are on the crystal's structure and ground state.", "The crystal lies 16 meV per atom above another structure of this formula, a measured one (COD 1535336) in space group P-1 too but with its atoms arranged differently.", "The magnetic order is undecided, since the lowest states are too close to rank with confidence.", "The gap depends on the order: in r²SCAN and on the same k-points, another state, with a net moment of 0.3 μB per formula unit, has a gap that is 0.06 eV narrower.", "Without a U, the gap in r²SCAN of a compound with moments on an open d shell can be several times too narrow."]}, "run_times": {"this_property": ["r²SCAN finite-difference Γ-point phonons with their ground state (36 atoms, 60 k-points, spin-polarised): 2.3 h on 16 vCPUs (AMD EPYC).", "r²SCAN single point with Berry-phase polarisation, 109 runs (36 atoms, 120 k-points, spin-polarised): 2.0 to 4.5 min each on 16 vCPUs, summing to 4.4 h.", "HSE06 single point (36 atoms, 20 k-points, spin-polarised): 2.9 min on 16 vCPUs (AMD EPYC).", "HSE06 DFPT permittivity and Born charges with their ground state (36 atoms, 20 k-points, further k-points of its own for the field's response, spin-polarised): 23 min on 32 vCPUs (AMD EPYC).", "Together these used 121 vCPU-hours."]}}